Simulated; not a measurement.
{"formula": "Ca2AgCoN2", "space_group": "Pmmm", "property": "refractive index and optical absorption", "method": {"name": "r²SCAN by independent particles, moved to HSE06's gap, without excitons, local fields, phonons or spin–orbit coupling", "program": "dft", "known_error": "We have no test on magnets, and in our tests on 54 other crystals with direct gaps over 1.2 eV, it missed the refractive index measured below the gap by 3% on average."}, "notes": ["In a magnet one shift for all transitions is crude, and those within an ion's own shell, which colour many such crystals, are missing.", "HSE06 can open a false gap in a magnetic chalcogenide, pnictide or intermetallic compound of V, Cr, Fe, Co or Ni that is really a metal, or make a real gap far too wide: in one of our tests three times the measured one.", "The onsets share the error of HSE06's gap. In our tests on 44 magnetic insulators of 3d metals, HSE06 missed the measured gap, mostly an edge of absorption, by 0.7 eV on average, and was usually too wide.", "The remaining notes are on the crystal's structure and ground state.", "r²SCAN can choose the wrong magnetic order, or give one to a crystal that really has none."], "caution": "Some of these results are doubtful; see the notes after them.", "values": {"refractive_index_at_long_wavelengths": 3.19, "electronic_permittivity": 10.2, "refractive_index_at_589_nm": 3.46, "refractive_index_at_589_nm_by_polarisation": {"along a": 4.04, "along b": 3.52, "along c": 2.81}, "birefringence_at_long_wavelengths": 0.187, "birefringence_at_589_nm": 1.226, "abbe_number": null, "onset_of_direct_absorption_at_1_per_μm_eV": 1.24, "onset_above_band_gap_eV": 0.19, "onset_of_direct_absorption_at_10_per_μm_eV": 1.39, "direct_absorption_at_589_nm_per_μm": 20, "efficiency_of_an_ideal_solar_cell_0.5_μm_thick_by_direct_absorption_percent": 28.3}, "structure": {"cell": {"a": 3.513, "b": 4.108, "c": 6.709}, "sites": [["Ag", "1a", 0, 0, 0], ["Ca", "2t", 0.5, 0.5, 0.2504], ["Co", "1c", 0, 0, 0.5], ["N", "1d", 0.5, 0, 0.5], ["N", "1e", 0, 0.5, 0]], "relaxed_in": "r²SCAN", "starting_structure": "a calculated one from the Open Quantum Materials Database"}, "ground_state": {"method": "r²SCAN", "program": "dft", "energy_above_hull_meV_per_atom": 130, "magnetic_order": "antiferromagnetic"}, "notes_on_the_results": {"notes": ["Every transition is moved up by 0.51 eV, which makes the least direct gap 1.05 eV, as in HSE06. That is also its band gap.", "The transition across r²SCAN's least direct gap is weak: its Kane energy 2|p|²/m is 0.39 eV, as a mean over polarisations (0.00 along a, 1.2 along b and 0.00 along c). The first transition at that point whose mean Kane energy is 1 eV or more lies 0.25 eV higher.", "Some polarisation reaches 1 per μm at 1.16 eV, and at 1.29 eV all of them do, a spread of 0.12 eV. By axis, it is first reached at 1.17 eV along a, 1.29 eV along b and 1.25 eV along c.", "Up to 8 eV, the mean ε₂, smoothed by 0.1 eV, has peaks of 13 at 2.6 eV and 9.2 at 4.2 eV.", "Light of 589 nm lies above the direct gap, so the index there is the real part of a complex one, which we haven't tested and which can change fast with the wavelength. The mean index rises by 0.2945 from 656 to 486 nm, for an Abbe number of 8.4, which doesn't count, since the crystal absorbs at or near those wavelengths.", "Sunlight (AM1.5G) offers 45.7 mA/cm² above the band gap of 1.05 eV, of which a film 500 nm thick on a mirror, with no reflection at its front, absorbs 40.7. With only the radiative loss of a perfect absorber with that gap, a film's efficiency would be 28.3%.", "The remaining notes are on the crystal's structure and ground state.", "Without a U, the gap in r²SCAN of a compound with moments on an open d shell can be several times too narrow."]}, "run_times": {"this_property": ["HSE06 single point with band energies (12 atoms, 45 k-points, bands at 5 k-points, spin-polarised): 24 s on 16 vCPUs (AMD EPYC).", "r²SCAN single point with independent-particle optics (12 atoms, 192 k-points, 48-point k-mesh for the optics, 137 bands, k·p interpolation between the k-points, spin-polarised): 3.2 min on 4 vCPUs (Intel Xeon).", "r²SCAN single point with independent-particle optics (12 atoms, 192 k-points, 1 k-point for the optics, 47 empty bands, spin-polarised): 57 s on 4 vCPUs (Intel Xeon).", "Together these used 23 vCPU-minutes."]}}